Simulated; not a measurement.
{"formula": "SrCuSn4", "space_group": "P2_1/m", "property": "optical response and colour of a metal", "method": {"name": "r²SCAN", "program": "dft", "known_error": "In our tests on 21 metals, its reflectance near 633 nm missed the measured one by 4 percentage points in the median, but by 19 to 28 in copper, TiN and AuAl₂, and in an earlier test by 38 in VN."}, "notes": ["The spectrum is that of independent particles, without local fields or spin–orbit coupling. The free electrons' damping isn't calculated, but taken as 0.1 eV. The transitions between bands are smeared by 0.1 eV, and their lifetimes, which would smooth peaks and dips, are left out.", "A reflectance is a flat surface's at normal incidence, and the colour is that of its mirror reflection in daylight. They and ε are means over polarisations. The film is free-standing and has that mean ε, and the sunlight is AM1.5G. The sphere is far smaller than the wavelength, and a value for a range is a mean over photon energy.", "The lowest plasmon is taken as the first energy at which ε₁ rises through zero with an ε₂ under 2, or under 5 if that zero is sharp. The strongest peak of energy loss can lie far higher. Over 8 eV ε₁ often grazes zero, so the plasmon can be many eV wide, and another zero could have counted. Its energy hasn't been tested against measurement.", "The remaining notes are on the crystal's structure and ground state.", "r²SCAN puts grey tin, the reference for Sn, about 0.1 eV per atom too far below white tin, the metal (against the real difference in Mehl et al., arXiv:2010.07168). So a metal's formation energy can be about 0.1 eV too high for each Sn atom, as our fit to measured intermetallics also finds, with a wide scatter. That changes its energy above the hull only where elemental Sn is a competing phase."], "caution": "The crystal's structure or ground state is in some doubt; see the notes after the results.", "values": {"unscreened_plasma_energy_of_free_electrons_eV": 4.81, "least_unscreened_plasma_energy_over_polarisations_eV": 2.98, "polarisation_of_plasmon_and_onset": "in the direction in which the crystal conducts best", "lowest_plasmon_eV": 12.93, "interband_onset_eV": null, "reflectance_percent": {"450 nm": 69, "550 nm": 69, "633 nm": 70, "650 nm": 70}, "permittivity_at_633_nm": {"ε1": -15, "ε2": 28}, "interband_ε2": {"0.5 eV": 73, "0.75 eV": 53, "1 eV": 46, "1.25 eV": 39, "1.5 eV": 38, "2 eV": 27, "3 eV": 11, "5 eV": 4.8}, "plasmonic_quality_−ε1/ε2_at_633_nm": 0.52, "colour_CIELAB": {"L*": 87, "a*": 0, "b*": 1, "C*": 1}, "sunlight_absorbed_by_an_opaque_piece_percent": 30, "daylight_through_a_10_nm_film_percent": 17, "width_of_hyperbolic_range_eV": 0.0, "absorption_of_a_small_sphere_in_water_um2_per_um3": {"400 to 700 nm": 12, "700 to 1350 nm": 3.3}, "mean_interband_ε2_from_800_to_2500_nm": 47}, "structure": {"cell": {"a": 4.361, "b": 6.748, "c": 10.906, "beta": 101.37}, "sites": [["Sr", "2e", 0.3911, 0.25, 0.7836], ["Cu", "2e", 0.696, 0.25, 0.3909], ["Sn", "2a", 0, 0, 0], ["Sn", "2e", 0.5703, 0.25, 0.1407], ["Sn", "4f", 0.1991, 0.0178, 0.3972]], "relaxed_in": "r²SCAN", "starting_structure": "a calculated one from the Alexandria database"}, "ground_state": {"method": "r²SCAN", "program": "dft", "energy_above_hull_meV_per_atom": 84, "magnetic_order": "none"}, "notes_on_the_results": {"notes": ["The free electrons' plasma energy is 4.81 eV (5.6 along a, 5.4 along b and 3.0 perpendicular to the ab plane). The plasmon is given for light polarised in the direction in which the crystal conducts best. With the transitions between bands, the lowest plasmon lies at 12.93 eV, where that polarisation's ε₁ rises through zero and ε₂, with the free electrons' part, is 0.32.", "For light polarised in the direction in which the crystal conducts best, the ε₂ of the transitions between bands is already over 1 at 0.3 eV, the lowest energy that is looked at, so no onset is given. A clear window, in which it stays under 1 just above the plasmon, is looked for only where the plasmon lies under 5 eV.", "At 633 nm, by axis, ε is −25 + 26i along b, −14 + 25i along a and −5.5 + 34i perpendicular to the ab plane. Depending on the polarisation, the reflectance runs from 65 to 77%, a contrast of 12 points.", "The absorption of a small sphere of it in water has no strong, clear peak between 0.5 and 5 eV, but rises to 106 μm² per μm³ by 5 eV. The sphere's plasmon needs ε₁ near −3.5 and a small ε₂.", "From 0.76 eV to 1.78 eV, ε₁ is negative for one polarisation and positive for another. But to count as hyperbolic it has to be larger in size than ε₂ in both, and no such range is 0.05 eV wide. Within that stretch it comes nearest at 1.48 eV, where ε is −13 + 33i along a and 11 + 34i perpendicular to the ab plane.", "The remaining notes are on the crystal's structure and ground state.", "The crystal's relaxation moved far from the starting structure.", "The crystal's structure is within 0.1 Å of space group Cmcm."]}, "run_times": {"this_property": ["r²SCAN single point with independent-particle optics (12 atoms, 192 k-points, 96-point k-mesh for the optics, 184 bands, k·p interpolation between the k-points): 74 s on 16 vCPUs (AMD EPYC)."]}}